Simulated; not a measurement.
{"material": "amorphous SiO₂/largely crystalline HfO₂ with an oxide layer of 75% Ti and 25% Y", "family": "dipole layers between amorphous silica and largely crystalline hafnia", "design": {"dopant": "Ti", "codopant": "Y", "share": 25}, "added_cations_1e14_per_cm2": {"Ti": 5.44, "Y": 1.81}, "method": "Learned potentials made this structure. NEP89 quenched the two films, and PET-MAD relaxed them, and then, with every mass set to 25 u, melted the middle of the stack at 5000 K, held it at 3200 K for 4.5 ps, cooled it to 1400 K in 9 ps and then to 100 K, and relaxed it. r²SCAN at 500 eV (PAW, Γ point, dipole correction) then relaxed it for up to 12 steps, towards 0.12 eV/Å. Atoms tagged 0 stayed where the potentials put them, and those tagged 2 moved as one body. The undoped stacks' and crystalline oxides' values were calculated beforehand in the DFT code, with the same PAW files. A threshold shift is the vacuum step of a blank, which is the same stack with a layer of HfO₂, less this stack's.", "check_against_measurements": "This method missed its check: for six elements, differences between mean shifts were 0.32 V off, where 0.25 was allowed and predicting no change gives 0.44. That supports a large change's direction, and not its size. The other quantities are unchecked. Measured with Ti alone, in other stacks: about +0.25 V for 1 nm of its oxide (Maeng et al., Applied Physics Letters 96, 082905, 2010). Measured with Y alone, in other stacks: −0.14 V for 0.1 nm of its oxide, and −0.22 V for 0.7 nm (Zheng et al., IEEE Transactions on Electron Devices, 2022).", "limits": "There is no silicon channel, gate metal or fixed charge, and the layer was put at the interface by hand. The potentials have no explicit long-range electrostatics. PET-MAD's energies favour large dipoles more than r²SCAN's do, so it probably exaggerates differences between layers. The slab's free faces can set its gap. The melt's height is fixed by an assumed volume for each oxide, which the added thickness mostly repeats.", "note": "This is one small glass. Its step scatters from glass to glass by 0.6 to 1.2 V, depending on the layer, so only the mean of many is a prediction. A state's shares are as the DFT code divides it among the atoms, and another division would give other shares.", "zero_of_the_shifts": "The blank only adds HfO₂ to HfO₂, which should shift nothing, yet its vacuum step lies 0.26 ± 0.05 V from that of the stack with no layer, for an unknown cause. So the zero of these shifts is unsure by about that much, and those from the blank were mostly more negative than the measured ones. This layer's mean shift is negative from the blank and positive from the stack with no layer, so the calculation doesn't show which way it moves a threshold.", "threshold_shift_of_all_cells_V": {"mean": -0.105, "standard_error": 0.063, "cells": 127, "mean_from_the_stack_with_no_layer": 0.158}, "r2SCAN": {"vacuum_step_hafnia_less_silica_eV": -2.095, "slab_gap_eV": 3.073, "highest_filled_state_shares": {"O": 0.94, "Si": 0.03, "Hf": 0.01, "Y": 0.01, "Ti": 0.01}, "lowest_empty_state_shares": {"O": 0.2, "Si": 0.0, "Hf": 0.03, "Y": 0.0, "Ti": 0.77}, "threshold_shift_V": 0.171, "largest_force_left_eV_per_angstrom": 0.057, "dopants": {"Ti": {"effective_coordination_number": 4.28, "oxygen_bond_angstrom": 1.874, "share_of_its_oxygens_on_Si": 0.46, "share_of_its_oxygens_on_Hf": 0.5}, "Y": {"effective_coordination_number": 5.05, "oxygen_bond_angstrom": 2.235, "share_of_its_oxygens_on_Si": 0.64, "share_of_its_oxygens_on_Hf": 0.27}}, "Si_O_Si_bridges": 38, "oxygens_on_one_Si": 20, "O_O_bonds": 0}, "structure_from_the_learned_potentials": {"cell_angstrom": [10.5, 10.5, 29.0], "elements": "O O O O O Si O Si O O O O Si O Si O Si O Si O O O O Si O Si Si Si O Si O O O Si O Si Si O Si Si O O Si O O Si O Si O O O O O O O Si Si O O O O Si O O O O O O Si O O Si O O O O Hf O Hf Hf Hf Hf O O O O O O O Hf O O O O O O Hf O Hf Hf O O O O O O Hf O O O O Hf O Hf O O O Hf O Hf O O O O Hf O O O O O Hf Hf Hf O O Hf Hf O O Hf O Hf Hf Hf Y O O O Ti O O Ti O O Y O O Ti O O O Ti O Ti O O Ti", "tags": "11101000101010011001111111101001000111111101001000110011101000000100001011211122222121222121112122121111212211212121222222112212221211111211211211111111111111111111111", "positions_angstrom": [[5.298, 3.002, 12.469], [2.646, 7.713, 10.039], [4.184, 1.684, 14.457], [7.817, 4.798, 8.149], [2.485, 3.542, 11.894], [1.522, 1.25, 6.399], [5.402, 3.393, 7.892], [4.64, 0.647, 6.53], [0.238, 2.862, 18.223], [2.52, 8.545, 5.579], [4.213, 4.607, 9.967], [1.077, 5.396, 6.879], [4.18, 0.616, 9.516], [9.558, 6.74, 8.111], [8.636, 4.002, 6.993], [9.708, 1.064, 9.803], [7.516, 0.881, 15.601], [3.071, 0.876, 6.285], [10.462, 2.067, 8.752], [6.921, 1.829, 14.329], [2.911, 6.819, 15.999], [7.492, 6.776, 9.808], [0.164, 9.655, 14.989], [9.821, 5.894, 11.753], [5.62, 0.195, 12.909], [0.86, 9.786, 13.514], [5.469, 1.719, 13.474], [1.106, 8.886, 6.296], [3.316, 5.985, 12.451], [4.436, 5.568, 5.897], [0.708, 10.421, 5.836], [0.935, 3.074, 9.688], [4.964, 9.688, 5.896], [10.241, 6.297, 6.691], [1.336, 2.779, 5.793], [6.548, 4.677, 16.031], [2.939, 0.782, 14.989], [3.882, 8.721, 12.349], [10.141, 0.99, 11.442], [5.259, 9.473, 11.893], [5.99, 5.718, 11.766], [9.451, 5.182, 10.32], [2.011, 4.146, 6.425], [10.311, 10.047, 12.289], [1.316, 8.785, 7.923], [4.153, 4.334, 8.377], [3.522, 2.006, 10.068], [5.995, 3.208, 6.368], [0.04, 7.7, 5.913], [4.352, 5.691, 7.518], [0.648, 6.77, 11.563], [0.505, 2.71, 14.141], [7.597, 3.036, 6.262], [9.241, 5.176, 6.024], [2.834, 10.248, 9.385], [2.072, 2.489, 10.697], [7.054, 6.908, 11.374], [9.753, 3.099, 7.734], [6.458, 8.377, 11.703], [5.626, 4.54, 5.503], [3.855, 8.33, 7.818], [4.02, 8.399, 6.188], [4.667, 7.1, 5.452], [5.421, 1.825, 5.764], [1.115, 1.322, 7.944], [5.151, 10.299, 10.496], [2.792, 3.655, 7.779], [5.012, 0.698, 8.114], [2.661, 8.774, 8.84], [3.067, 4.83, 5.383], [2.212, 1.596, 16.152], [8.626, 5.834, 9.079], [2.119, 0.432, 19.918], [8.135, 2.527, 18.922], [2.255, 2.091, 23.615], [4.036, 8.247, 17.994], [4.037, 9.602, 19.495], [5.717, 5.656, 19.93], [7.505, 8.488, 23.188], [2.253, 5.902, 22.093], [0.504, 8.49, 23.191], [0.505, 3.238, 23.19], [7.505, 7.015, 21.8], [9.302, 0.344, 19.972], [0.504, 9.74, 21.606], [5.774, 8.422, 19.905], [0.505, 1.767, 21.801], [5.756, 7.343, 23.614], [0.505, 4.49, 21.608], [5.681, 7.048, 18.362], [9.252, 9.782, 23.562], [1.666, 8.347, 13.375], [2.239, 5.716, 19.935], [5.88, 6.155, 16.442], [9.254, 2.091, 23.614], [7.706, 6.056, 18.263], [4.005, 8.488, 23.192], [7.504, 1.766, 21.8], [5.52, 1.908, 18.148], [5.754, 5.902, 22.092], [1.989, 0.43, 13.711], [0.66, 8.402, 17.734], [6.844, 8.515, 17.642], [5.944, 0.449, 19.701], [2.254, 7.342, 23.617], [9.181, 7.639, 16.529], [5.754, 0.653, 22.09], [9.254, 7.341, 23.616], [5.606, 3.153, 19.766], [3.911, 0.66, 18.184], [4.002, 4.488, 21.609], [0.505, 9.611, 19.502], [7.504, 9.739, 21.604], [2.126, 1.713, 18.123], [4.003, 9.738, 21.607], [7.889, 4.807, 15.2], [2.252, 9.783, 23.565], [2.254, 0.653, 22.091], [0.505, 7.016, 21.801], [9.254, 0.654, 22.089], [5.754, 2.092, 23.615], [5.754, 4.534, 23.567], [8.007, 9.9, 15.205], [9.224, 8.178, 19.485], [7.504, 3.238, 23.191], [4.005, 1.766, 21.802], [3.825, 3.213, 17.637], [4.004, 7.015, 21.804], [7.502, 4.489, 21.607], [2.251, 4.533, 23.567], [7.367, 4.349, 19.418], [9.255, 5.902, 22.092], [7.503, 9.548, 19.368], [8.64, 10.274, 17.698], [9.288, 5.239, 19.918], [3.531, 8.143, 14.56], [3.944, 4.305, 19.534], [9.254, 4.532, 23.564], [2.243, 8.422, 19.719], [0.635, 4.408, 19.51], [5.755, 9.784, 23.564], [2.282, 7.131, 18.151], [3.728, 4.849, 16.129], [4.004, 3.238, 23.192], [7.165, 7.893, 15.494], [3.453, 9.825, 15.5], [9.132, 1.928, 12.227], [6.527, 3.813, 17.438], [2.374, 7.393, 11.79], [6.349, 0.918, 16.695], [8.45, 6.679, 12.238], [9.332, 1.58, 17.99], [1.25, 1.301, 11.395], [8.791, 1.829, 16.105], [8.892, 3.151, 13.982], [10.186, 4.796, 12.911], [3.873, 5.708, 18.066], [9.386, 6.824, 18.242], [2.32, 4.474, 14.865], [0.504, 0.368, 17.837], [0.526, 5.828, 18.033], [1.379, 3.963, 13.428], [5.394, 7.882, 14.413], [9.908, 9.37, 16.566], [5.268, 4.142, 15.159], [2.287, 3.146, 19.68], [4.534, 4.616, 11.754]]}, "structure_after_r2SCAN": {"cell_angstrom": [10.5, 10.5, 29.0], "elements": "O O O O O Si O Si O O O O Si O Si O Si O Si O O O O Si O Si Si Si O Si O O O Si O Si Si O Si Si O O Si O O Si O Si O O O O O O O Si Si O O O O Si O O O O O O Si O O Si O O O O Hf O Hf Hf Hf Hf O O O O O O O Hf O O O O O O Hf O Hf Hf O O O O O O Hf O O O O Hf O Hf O O O Hf O Hf O O O O Hf O O O O O Hf Hf Hf O O Hf Hf O O Hf O Hf Hf Hf Y O O O Ti O O Ti O O Y O O Ti O O O Ti O Ti O O Ti", "tags": "11101000101010011001111111101001000111111101001000110011101000000100001011211122222121222121112122121111212211212121222222112212221211111211211211111111111111111111111", "positions_angstrom": [[5.325, 3.029, 12.364], [2.66, 7.687, 10.015], [4.221, 1.792, 14.385], [7.817, 4.798, 8.149], [2.51, 3.579, 11.845], [1.522, 1.25, 6.399], [5.402, 3.393, 7.892], [4.64, 0.647, 6.53], [0.233, 2.984, 18.127], [2.52, 8.545, 5.579], [4.211, 4.637, 9.959], [1.077, 5.396, 6.879], [4.174, 0.632, 9.503], [9.558, 6.74, 8.111], [8.636, 4.002, 6.993], [9.702, 1.074, 9.793], [7.55, 0.96, 15.513], [3.071, 0.876, 6.285], [10.462, 2.067, 8.752], [6.957, 1.902, 14.243], [2.943, 6.945, 15.887], [7.492, 6.784, 9.794], [0.209, 9.787, 14.902], [9.811, 5.966, 11.74], [5.631, 0.232, 12.891], [0.911, 9.855, 13.436], [5.504, 1.777, 13.402], [1.106, 8.886, 6.296], [3.284, 5.997, 12.428], [4.436, 5.568, 5.897], [0.708, 10.421, 5.836], [0.923, 3.099, 9.673], [4.964, 9.688, 5.896], [10.241, 6.297, 6.691], [1.336, 2.779, 5.793], [6.579, 4.797, 15.871], [2.977, 0.887, 14.903], [3.891, 8.758, 12.3], [10.154, 1.019, 11.412], [5.276, 9.515, 11.866], [5.976, 5.779, 11.762], [9.445, 5.206, 10.334], [2.011, 4.146, 6.425], [10.34, 10.072, 12.233], [1.316, 8.785, 7.923], [4.153, 4.334, 8.377], [3.517, 2.031, 10.026], [5.995, 3.208, 6.368], [0.04, 7.7, 5.913], [4.352, 5.691, 7.518], [0.61, 6.877, 11.53], [0.574, 2.787, 14.065], [7.597, 3.036, 6.262], [9.241, 5.176, 6.024], [2.839, 10.239, 9.408], [2.078, 2.519, 10.663], [7.048, 6.948, 11.347], [9.753, 3.099, 7.734], [6.476, 8.428, 11.659], [5.626, 4.54, 5.503], [3.855, 8.33, 7.818], [4.02, 8.399, 6.188], [4.667, 7.1, 5.452], [5.421, 1.825, 5.764], [1.115, 1.322, 7.944], [5.162, 10.348, 10.485], [2.792, 3.655, 7.779], [5.012, 0.698, 8.114], [2.661, 8.774, 8.84], [3.067, 4.83, 5.383], [2.224, 1.717, 16.035], [8.626, 5.834, 9.079], [2.128, 0.575, 19.778], [8.098, 2.659, 18.774], [2.271, 2.237, 23.462], [4.056, 8.393, 17.852], [4.053, 9.74, 19.344], [5.739, 5.802, 19.775], [7.521, 8.635, 23.035], [2.269, 6.048, 21.939], [0.52, 8.636, 23.037], [0.521, 3.384, 23.037], [7.521, 7.162, 21.647], [9.332, 0.522, 19.811], [0.52, 9.886, 21.452], [5.792, 8.55, 19.758], [0.521, 1.913, 21.647], [5.772, 7.49, 23.461], [0.521, 4.636, 21.454], [5.69, 7.19, 18.201], [9.268, 9.929, 23.408], [1.691, 8.406, 13.336], [2.253, 5.862, 19.786], [5.908, 6.27, 16.288], [9.27, 2.237, 23.46], [7.721, 6.18, 18.107], [4.021, 8.635, 23.038], [7.52, 1.912, 21.646], [5.552, 2.052, 18.017], [5.77, 6.048, 21.939], [2.058, 0.486, 13.614], [0.681, 8.536, 17.605], [6.878, 8.631, 17.489], [5.972, 0.584, 19.565], [2.27, 7.488, 23.463], [9.218, 7.759, 16.411], [5.769, 0.799, 21.936], [9.27, 7.488, 23.462], [5.623, 3.296, 19.635], [3.933, 0.82, 18.075], [4.018, 4.634, 21.456], [0.532, 9.739, 19.356], [7.52, 9.886, 21.451], [2.137, 1.849, 17.998], [4.018, 9.885, 21.454], [7.94, 4.922, 15.073], [2.268, 9.93, 23.411], [2.27, 0.8, 21.937], [0.521, 7.163, 21.648], [9.27, 0.8, 21.936], [5.77, 2.239, 23.462], [5.77, 4.68, 23.413], [8.054, 9.987, 15.102], [9.241, 8.316, 19.36], [7.52, 3.384, 23.037], [4.02, 1.912, 21.648], [3.864, 3.354, 17.493], [4.02, 7.161, 21.651], [7.518, 4.635, 21.454], [2.267, 4.679, 23.414], [7.378, 4.49, 19.273], [9.271, 6.049, 21.938], [7.501, 9.668, 19.218], [8.659, 10.388, 17.583], [9.306, 5.389, 19.772], [3.57, 8.288, 14.481], [3.966, 4.449, 19.388], [9.27, 4.678, 23.41], [2.268, 8.566, 19.572], [0.653, 4.551, 19.363], [5.771, 9.93, 23.41], [2.297, 7.271, 17.994], [3.791, 4.968, 16.012], [4.02, 3.384, 23.038], [7.236, 7.952, 15.316], [3.495, 9.948, 15.454], [9.162, 1.965, 12.208], [6.528, 3.948, 17.282], [2.362, 7.411, 11.758], [6.38, 1.006, 16.601], [8.436, 6.738, 12.231], [9.344, 1.687, 17.929], [1.262, 1.33, 11.358], [8.825, 1.909, 16.012], [8.959, 3.214, 13.933], [10.211, 4.88, 12.89], [3.902, 5.856, 17.931], [9.395, 6.949, 18.119], [2.352, 4.571, 14.811], [0.526, 0.496, 17.706], [0.537, 5.961, 17.89], [1.424, 4.064, 13.363], [5.431, 8.028, 14.321], [9.912, 9.5, 16.448], [5.305, 4.281, 14.976], [2.31, 3.298, 19.53], [4.539, 4.65, 11.734]]}, "run_times": ["melt and quench of 2 cells with the learned potential PET-MAD, 64 runs (167 atoms): 3,027 to 7,310 s each on 4 vCPUs (AMD EPYC, Intel Xeon).", "r²SCAN relaxation, 128 runs (167 atoms): 113 to 884 s each on 16 vCPUs (AMD EPYC, Intel Xeon).", "HSE06 single point, 4 runs (167 atoms): 478 to 940 s each on 16 vCPUs (AMD EPYC, Intel Xeon)."]}